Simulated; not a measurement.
{"formula": "LiAgGeO3", "space_group": "Pnma", "property": "relaxed structure and formation energy", "method": {"name": "r²SCAN", "program": "dft", "known_error": "On oxides and halides in our tests, it missed measured formation enthalpies by 0.07 eV per atom and volumes by 1% on average. Its competing phases and elements may have used any of our builds. Put on one zero, their energies agreed within 0.13 meV per atom in nine of ten, but about one magnetic run in fifty ended in another state."}, "notes": ["The hull is built from a list of measured and predicted phases of these elements, in the same method. Most of those were relaxed by a learned potential and then loosely by DFT, which in a few left the potential's cell as it was.", "In our tests the cohesive energies of 22 transition metals missed by 0.4 eV per atom on average, and a compound carries its elements' errors in proportion.", "A label such as O1 counts that element's sites, in the structure's order.", "The formation energy is relative to bcc Li, fcc Ag, diamond Ge and O₂ molecules.", "Our list of phases has no other structure of this formula, so none was compared.", "r²SCAN puts Cu's and Ag's filled d levels too high, so such a compound's gap is typically 0.8 to 1.5 eV too narrow, and can close."], "structure": {"cell": {"a": 10.582, "b": 2.892, "c": 8.5}, "sites": [["Li", "4c", 0.2194, 0.25, 0.1758], ["Ag", "4c", 0.1155, 0.25, 0.4818], ["Ge", "4c", 0.0413, 0.25, 0.8505], ["O", "4c", 0.0484, 0.25, 0.2457], ["O", "4c", 0.1748, 0.25, 0.7201], ["O", "4c", 0.4007, 0.25, 0.4858]], "relaxed_in": "r²SCAN", "before_relaxation": {"source": "a calculated one from the Open Quantum Materials Database", "space_group": "Pnma", "cell": {"a": 10.53, "b": 2.897, "c": 8.468}, "sites": [["Li", "4c", 0.2102, 0.25, 0.1655], ["Ag", "4c", 0.118, 0.25, 0.4825], ["Ge", "4c", 0.048, 0.25, 0.8493], ["O", "4c", 0.0417, 0.25, 0.2486], ["O", "4c", 0.1848, 0.25, 0.7221], ["O", "4c", 0.397, 0.25, 0.4903]]}}, "values": {"formation_energy_eV_per_atom": -1.502, "energy_above_hull_meV_per_atom": 61, "cohesive_energy_eV_per_atom": 4.31, "band_gap_eV": 1.55, "gap_is_direct": false, "least_direct_gap_eV": 2.21, "density_g_per_cm3": 6.01, "volume_Å3_per_atom": 10.84, "magnetic_order": "none", "dimensions_of_bonding": 3, "is_polar": false, "nearest_neighbours_Å": {"Ge–O": 1.8, "Li–O": 1.87, "Ag–O": 2.12}, "neighbours": {"Li": "5 O (2 at 1.87, 1 at 1.91 and 2 at 2.51 Å) [distorted LiO₅ square pyramid]", "Ag": "2 O at 2.12 and 2.13 Å (178° apart), 3 Li (2 at 2.80 and 1 at 2.82 Å) and 4 Ag (2 at 2.86 and 2 at 2.89 Å)", "Ge": "6 O at 1.80 to 2.04 Å [GeO₆ octahedron, uneven bonds, angles 80 to 98°]", "O1": "1 Li at 1.91 Å, 2 Ge at 1.91 Å and 1 Ag at 2.13 Å", "O2": "1 Ge at 1.80 Å, 2 Li at 1.87 Å and 1 Ag at 2.12 Å", "O3": "3 Ge (2 at 1.95 and 1 at 2.04 Å) and 2 Li at 2.51 Å"}, "shortest_distances_of_other_pairs_Å": {"Li–Li": 2.89, "Ge–Ge": 2.89, "Li–Ge": 3.12, "Ag–Ge": 3.23}, "lowest_mixture_of_other_formulas": [{"formula": "Li2GeO3", "space_group": "C2/c", "share_of_atoms": 0.5, "formation_energy_eV_per_atom": -2.133, "structure_is_by_analogy": true}, {"formula": "Ag4GeO4", "space_group": "P4_2/n", "share_of_atoms": 0.375, "formation_energy_eV_per_atom": -0.717, "structure_is_by_analogy": true}, {"formula": "GeO2", "space_group": "P4_2/mnm", "share_of_atoms": 0.125, "formation_energy_eV_per_atom": -1.818, "structure_is_from": "the Materials Project"}], "energy_above_that_mixture_meV_per_atom": 61}, "notes_on_the_results": {"notes": ["DFT reaches this structure both by itself and after a learned potential has taken the relaxation's first steps. No distortion of lower symmetry was looked for, except any that an order of spins or orbitals brings, so the crystal may be unstable against one.", "Through its 5 O, Li shares edges with 2 Li and 3 Ge, and corners with 4 Ge. Through its 6 O, Ge shares edges with 3 Li and 4 Ge, and corners with 4 Li. That count leaves out Ag.", "The Li₂GeO₃ in the mixture lies 5 meV per atom below a measured form, which is in space group Cmc2_1 (COD 8103600).", "The Ag₄GeO₄ in the mixture lies 17 meV per atom below a measured form, which is in space group P-1 (COD 8103406).", "No moments survive from a start with parallel spins.", "The band gap is indirect, from a point near k = (0.16, 0.47, 0) to Γ. The least direct gap lies at Γ. Here k is in the reciprocal axes of the conventional cell."]}, "run_times": {"relaxation_and_ground_state": ["The learned potential PET-MAD, first guess at the structure, which DFT may not use (24 atoms): 16 s on 4 vCPUs (AMD EPYC).", "r²SCAN single point, 2 runs (24 atoms, 40 k-points, spin-polarised): 11 s each on 4 vCPUs (AMD EPYC).", "r²SCAN single point (24 atoms, 162 k-points): 6 s on 16 vCPUs (AMD EPYC).", "r²SCAN relaxation (24 atoms, 40 k-points, 7 steps): 10 s on 16 vCPUs (Intel Xeon).", "r²SCAN relaxation (24 atoms, 24 k-points, 6 steps): 10 s on 4 vCPUs (AMD EPYC).", "r²SCAN single point with band energies (24 atoms, 40 k-points, bands at 79 k-points): 18 s on 16 vCPUs (Intel Xeon).", "r²SCAN single point with band energies (24 atoms, 40 k-points, bands at 14 k-points): 7 s on 4 vCPUs (AMD EPYC).", "Together these used 13 vCPU-minutes."]}}